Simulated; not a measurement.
{"series": "Loss of a proton from Ru(III) with n × acetate, at a net charge of +3 − n", "what_changes": "the number of ligands, n", "about": "These values are gathered from the members' own records, and the series may have further members that aren't given here. A pair of members is compared in the methods that have both. The methods disagree on it if two put it in opposite orders, each by more than any stated margin, and it's otherwise too close to tell if one is within that margin. Signs are counted likewise. A percentage is null where the mean size is within the margin. Agreement between methods doesn't show that they're right.", "quantities": [{"quantity": "pKa, with 12 outer waters", "methods_and_checks": ["Single points in def2-TZVPD and SMD water, with any CCSD(T) in a local approximation (DLPNO) and near its basis limit, on B3LYP-D4's structures and vibrations of the lowest forms that a learned potential proposed, at 25 °C. Any CCSD(T) has ωB97M-V's outer waters. All methods share their arrangements, which scatter by about 6 kJ/mol a solute, so small differences between members may be chance. Against 183 pKa values of complexes and oxoacids that were measured, or follow from measured constants, ωB97M-V's values with 12 outer waters were 1.6 powers of ten off on average (26% of their mean size), with a mean error of −0.3. The other methods' average misses were: PBE0-D3(BJ) 2.2, r²SCAN-D4 2.6, CCSD(T) 2.1 (on 81). Between like-charged cases that differ only in the ion or the ligand, the 1548 changes were off by 55% of their measured mean size, and 90% of the 1221 of a power of ten or more had the right sign. Within one oxidation state, the 563 changes were off by 80% of their measured mean size, and 85% of the 362 of a power of ten or more had the right sign. The check of ωB97M-V, whose marks were 2 powers of ten, 50% and 85%, was missed. "], "members": [{"member": "n = 1", "note": "[Ru(C₂H₃O₂)(H₂O)₅]²⁺ ⇌ [Ru(C₂H₃O₂)(OH)(H₂O)₄]⁺ + H⁺. Its record lists a doubt.", "ωB97M-V": 2.7, "PBE0-D3(BJ)": 1.5, "r²SCAN-D4": 0.5}, {"member": "n = 2", "note": "[Ru(C₂H₃O₂)₂(H₂O)₄]⁺ ⇌ [Ru(C₂H₃O₂)₂(OH)(H₂O)₃] + H⁺.", "ωB97M-V": 3.4, "PBE0-D3(BJ)": 2.6, "r²SCAN-D4": 1.4}], "agreement": {"margin": 0.5, "all methods": {"on_each_member's_sign": {"agree": 1, "disagree": 0, "too_close_to_tell": 1}, "on_each_pair's_order": {"agree": 1, "disagree": 0}}, "PBE0-D3(BJ) against ωB97M-V": {"on_each_member's_sign": {"agree": 2, "disagree": 0}, "on_each_pair's_order": {"agree": 1, "disagree": 0}, "mean_difference": -1.0, "mean_absolute_difference_as_percent_of_the_mean_size": 32.8, "mean_absolute_difference_in_changes_between_members_as_percent_of_their_mean_size": 57.1}, "r²SCAN-D4 against ωB97M-V": {"on_each_member's_sign": {"agree": 1, "disagree": 0, "too_close_to_tell": 1}, "on_each_pair's_order": {"agree": 1, "disagree": 0}, "mean_difference": -2.1, "mean_absolute_difference_as_percent_of_the_mean_size": 68.9, "mean_absolute_difference_in_changes_between_members_as_percent_of_their_mean_size": 28.6}}}, {"quantity": "pKa, with no outer waters", "methods_and_checks": ["Single points in def2-TZVPD and SMD water, with any CCSD(T) in a local approximation (DLPNO) and near its basis limit, on B3LYP-D4's structures and vibrations of the lowest forms that a learned potential proposed, at 25 °C. Each species' form was chosen by ωB97M-V, allowing for outer waters, and so needn't be its lowest without them, or in another method. Against 184 pKa values of complexes and oxoacids that were measured, or follow from measured constants, ωB97M-V's values with no outer waters were 3.7 powers of ten off on average (61% of their mean size), with a mean error of −1.6. The other methods' average misses were: PBE0-D3(BJ) 3.7, r²SCAN-D4 3.6, LC-ωPBE-D3(BJ) 3.8, CCSD(T) 4.3 (on 98). Between like-charged cases that differ only in the ion or the ligand, the 1583 changes were off by 91% of their measured mean size, and 87% of the 1256 of a power of ten or more had the right sign. Within one oxidation state, the 564 changes were off by 118% of their measured mean size, and 85% of the 363 of a power of ten or more had the right sign. The check of ωB97M-V, whose marks were 2 powers of ten, 50% and 85%, was missed. "], "members": [{"member": "n = 1", "note": "[Ru(C₂H₃O₂)(H₂O)₅]²⁺ ⇌ [Ru(C₂H₃O₂)(OH)(H₂O)₄]⁺ + H⁺. Its record lists a doubt.", "ωB97M-V": -3.9, "PBE0-D3(BJ)": -1.7, "r²SCAN-D4": -3.6, "LC-ωPBE-D3(BJ)": -0.8}, {"member": "n = 2", "note": "[Ru(C₂H₃O₂)₂(H₂O)₄]⁺ ⇌ [Ru(C₂H₃O₂)₂(OH)(H₂O)₃] + H⁺.", "ωB97M-V": -0.4, "PBE0-D3(BJ)": 1.6, "r²SCAN-D4": -0.2, "LC-ωPBE-D3(BJ)": 2.3}], "agreement": {"margin": 0.5, "all methods": {"on_each_member's_sign": {"agree": 1, "disagree": 0, "too_close_to_tell": 1}, "on_each_pair's_order": {"agree": 1, "disagree": 0}}, "PBE0-D3(BJ) against ωB97M-V": {"on_each_member's_sign": {"agree": 1, "disagree": 0, "too_close_to_tell": 1}, "on_each_pair's_order": {"agree": 1, "disagree": 0}, "mean_difference": 2.1, "mean_absolute_difference_as_percent_of_the_mean_size": 97.7, "mean_absolute_difference_in_changes_between_members_as_percent_of_their_mean_size": 5.7}, "r²SCAN-D4 against ωB97M-V": {"on_each_member's_sign": {"agree": 1, "disagree": 0, "too_close_to_tell": 1}, "on_each_pair's_order": {"agree": 1, "disagree": 0}, "mean_difference": 0.25, "mean_absolute_difference_as_percent_of_the_mean_size": 11.6, "mean_absolute_difference_in_changes_between_members_as_percent_of_their_mean_size": 2.9}, "LC-ωPBE-D3(BJ) against ωB97M-V": {"on_each_member's_sign": {"agree": 1, "disagree": 0, "too_close_to_tell": 1}, "on_each_pair's_order": {"agree": 1, "disagree": 0}, "mean_difference": 2.9, "mean_absolute_difference_as_percent_of_the_mean_size": 134.9, "mean_absolute_difference_in_changes_between_members_as_percent_of_their_mean_size": 11.4}}}]}